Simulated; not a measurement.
{"material": "amorphous Ti₀.₈Al₀.₂O₁.₉ on 3C-SiC", "family": "amorphous insulators on silicon, germanium and other cubic channels", "design": {"channel": "3C-SiC", "host": "Ti", "guest": "Al", "share": 0.2, "nitrogen": 0}, "what": "one cell of amorphous Ti₀.₈Al₀.₂O₁.₉", "formula": "Al8Ti32O76", "method": "Quenched from the melt with the learned potential PET-MAD, which also gave the vibrations, and relaxed with its cell in r²SCAN (our DFT code). The gap with vibrations is from one snapshot, so its difference from the gap at rest is noisy. A gap is at Γ. It passes over one filled level for every 20 anions, and up to as many empty ones that are spread over fewer than ten atoms. The number of empty levels that are passed over is 2 in r²SCAN, 0 in HSE06, and in dielectric-dependent PBE0 0 at rest and 1 in the snapshot. So those four gaps may not all end on the same level. With no empty level passed over in each, and the same filled ones, the gaps would be 3.41, 4.63, 5.49 and 5.19 eV. Our DFT code is version 0.2.0, and VASP is version 6.6.1, in our patched build r10. PET-MAD gives forces in two ways, as the gradient of its energy and by a quicker direct prediction, which needn't agree with it. This cell was quenched with the gradient, and the glasses in the method's own check against measurements with the direct forces. The optical permittivity is from r²SCAN in VASP.", "check_against_measurements": {"summary": "This method failed its check, against internal photoemission from one group on 12 channels and photoemission from seven groups on silicon. Between channels, a change in the insulator's conduction edge over the channel's valence edge was 0.68 eV off (root mean square), where 0.5 was allowed and predicting no change gives 0.70. A change of insulator was 0.69 eV off for electrons, against 0.64, and 0.87 for holes, against 0.92. Without silica, both were about twice as far off as predicting no change. Against internal photoemission, the conduction edges of insulators other than silica lay 0.5 eV too low on silicon, on average, and 0.5 eV too high on germanium. Barriers for holes were 0.7 eV too high on average, and Al₂O₃'s and HfO₂'s on silicon 0.9 to 2.3 eV too high. Nine of the alloy channels weren't compared, SiGe among them. The channel's gap, which the barrier for electrons subtracts, is unchecked, as are the density, the permittivity and the bonds.", "properties": {}}, "caveats": ["By our own rule, a cell is partly crystallised if its cations' strongest Bragg peak is over half a perfect crystal's. Glassy ones have 0.15 to 0.4 of it, and some lie between.", "The hybrid's gaps of these glasses can miss those of real films by about 2 eV either way. Silica's is 9.9 eV against a measured 8.9 (Afanas'ev and Stesmans, 2000)."], "quench_ps": 13.8, "partly_crystallised": false, "density_g_cm3": 2.978, "optical_permittivity_zz": 3.869, "gap_ev": {"r2scan": 3.533, "hse06": 4.634, "dielectric_dependent_pbe0": 5.486, "dielectric_dependent_pbe0_with_vibrations": 5.39}, "cations": {"Al": {"anions_around": 4.25, "median_bond_angstrom": 1.767}, "Ti": {"anions_around": 4.906, "median_bond_angstrom": 1.886}}, "largest_force_left_ev_angstrom": 0.03, "structure_from_learned_potential": {"lattice_angstrom": [[11.839, 0.0, 0.0], [0.0, 11.839, 0.0], [0.0, 0.0, 11.839]], "sites_fractional": [["O", 0.5901, 0.2487, 0.4997], ["O", 0.7796, 0.4928, 0.8318], ["O", 0.3203, 0.3696, 0.2464], ["O", 0.9487, 0.245, 0.3783], ["Ti", 0.3467, 0.8974, 0.666], ["O", 0.4519, 0.642, 0.5288], ["O", 0.4798, 0.8551, 0.6209], ["Ti", 0.629, 0.0369, 0.1847], ["Ti", 0.7692, 0.341, 0.8338], ["Ti", 0.9897, 0.893, 0.2604], ["O", 0.7389, 0.7049, 0.8801], ["Al", 0.4354, 0.2648, 0.9795], ["Ti", 0.8563, 0.1615, 0.2696], ["O", 0.6166, 0.9273, 0.8471], ["Ti", 0.7482, 0.8517, 0.8435], ["O", 0.7114, 0.1747, 0.174], ["Ti", 0.1036, 0.6282, 0.8883], ["Ti", 0.8105, 0.595, 0.9576], ["Ti", 0.0475, 0.2357, 0.7763], ["Ti", 0.1192, 0.4375, 0.5508], ["O", 0.1902, 0.895, 0.6063], ["O", 0.4326, 0.2365, 0.6716], ["O", 0.0243, 0.2789, 0.9155], ["O", 0.7516, 0.1102, 0.6224], ["Ti", 0.3438, 0.5858, 0.612], ["Ti", 0.8705, 0.0363, 0.6679], ["O", 0.0971, 0.7569, 0.9763], ["O", 0.4113, 0.3492, 0.8566], ["O", 0.8053, 0.3096, 0.9826], ["O", 0.8607, 0.8922, 0.934], ["O", 0.7053, 0.9096, 0.2273], ["Al", 0.9605, 0.8199, 0.012], ["O", 0.4746, 0.5905, 0.1868], ["O", 0.884, 0.7788, 0.2705], ["O", 0.0262, 0.9036, 0.1132], ["O", 0.459, 0.6172, 0.9352], ["Ti", 0.7249, 0.7986, 0.3307], ["Ti", 0.0769, 0.941, 0.5127], ["O", 0.3542, 0.9611, 0.8073], ["O", 0.4067, 0.4213, 0.0493], ["O", 0.1665, 0.3267, 0.4173], ["O", 0.5784, 0.8245, 0.4123], ["O", 0.2995, 0.6971, 0.0959], ["O", 0.8036, 0.8182, 0.4636], ["O", 0.0928, 0.317, 0.1332], ["Ti", 0.6325, 0.5896, 0.1726], ["O", 0.3152, 0.2187, 0.0541], ["O", 0.7527, 0.4172, 0.4131], ["O", 0.0084, 0.8027, 0.5585], ["O", 0.9645, 0.5556, 0.8921], ["O", 0.8996, 0.6879, 0.0622], ["O", 0.1098, 0.8942, 0.3661], ["Ti", 0.3307, 0.3541, 0.4101], ["Ti", 0.1841, 0.7861, 0.123], ["O", 0.5648, 0.4457, 0.5959], ["O", 0.5678, 0.0273, 0.0467], ["Ti", 0.3715, 0.4947, 0.9139], ["O", 0.0733, 0.4612, 0.7043], ["O", 0.6959, 0.6513, 0.2979], ["O", 0.1575, 0.0767, 0.458], ["O", 0.9649, 0.0432, 0.5498], ["Al", 0.6763, 0.1271, 0.4957], ["Ti", 0.4915, 0.9749, 0.9264], ["O", 0.4361, 0.8516, 0.9962], ["Al", 0.4513, 0.1521, 0.5459], ["O", 0.296, 0.7308, 0.6755], ["O", 0.9188, 0.5314, 0.2648], ["O", 0.8563, 0.3255, 0.205], ["O", 0.2462, 0.9061, 0.1954], ["O", 0.3714, 0.2179, 0.4416], ["O", 0.5145, 0.0319, 0.2771], ["O", 0.9523, 0.1138, 0.7709], ["O", 0.0867, 0.7108, 0.2136], ["O", 0.7356, 0.5175, 0.0623], ["Ti", 0.9272, 0.4991, 0.7368], ["Ti", 0.8231, 0.7516, 0.5974], ["Ti", 0.1385, 0.7342, 0.6249], ["Ti", 0.2402, 0.995, 0.3226], ["O", 0.4385, 0.1323, 0.8904], ["O", 0.7504, 0.1183, 0.3722], ["Al", 0.4987, 0.9521, 0.4003], ["Ti", 0.9581, 0.2765, 0.0686], ["O", 0.9312, 0.0221, 0.298], ["Al", 0.5513, 0.7513, 0.5438], ["O", 0.1971, 0.1765, 0.7828], ["Ti", 0.2317, 0.2592, 0.1685], ["O", 0.2227, 0.5392, 0.9075], ["O", 0.08, 0.701, 0.7593], ["O", 0.6105, 0.7136, 0.0887], ["Al", 0.4481, 0.4423, 0.1992], ["Ti", 0.3389, 0.1251, 0.7666], ["O", 0.1736, 0.6014, 0.5551], ["Ti", 0.4971, 0.3706, 0.7182], ["O", 0.934, 0.143, 0.1188], ["O", 0.8889, 0.3392, 0.7343], ["O", 0.6783, 0.7183, 0.613], ["O", 0.4041, 0.5134, 0.7379], ["O", 0.2231, 0.1337, 0.2548], ["O", 0.4755, 0.4252, 0.3716], ["O", 0.3545, 0.0553, 0.6215], ["Ti", 0.6033, 0.396, 0.4592], ["O", 0.3523, 0.9435, 0.4087], ["O", 0.9951, 0.4551, 0.4713], ["O", 0.2978, 0.44, 0.541], ["Ti", 0.4541, 0.7097, 0.0551], ["Ti", 0.8918, 0.4106, 0.3495], ["Al", 0.9475, 0.6593, 0.2056], ["O", 0.6018, 0.4168, 0.1946], ["O", 0.6282, 0.3209, 0.7817], ["O", 0.8836, 0.6091, 0.6434], ["Ti", 0.6916, 0.3182, 0.1064], ["O", 0.0756, 0.2716, 0.6043], ["O", 0.5782, 0.2746, 0.0239], ["O", 0.8253, 0.8807, 0.7031], ["O", 0.5509, 0.0455, 0.5046], ["Ti", 0.0778, 0.2091, 0.4645]]}, "structure_after_r2scan": {"lattice_angstrom": [[11.604, 0.043, -0.074], [0.043, 11.665, 0.343], [-0.074, 0.343, 12.22]], "sites_fractional": [["O", 0.5903, 0.2522, 0.513], ["O", 0.7783, 0.4911, 0.8439], ["O", 0.3299, 0.3679, 0.244], ["O", 0.9542, 0.2446, 0.3742], ["Ti", 0.3469, 0.8994, 0.6666], ["O", 0.4465, 0.6472, 0.5269], ["O", 0.4812, 0.8561, 0.6231], ["Ti", 0.6221, 0.0337, 0.1779], ["Ti", 0.7667, 0.337, 0.8471], ["Ti", 0.9882, 0.888, 0.263], ["O", 0.7434, 0.7065, 0.8807], ["Al", 0.4376, 0.2622, 0.9737], ["Ti", 0.8555, 0.1602, 0.2727], ["O", 0.6137, 0.9308, 0.8424], ["Ti", 0.7493, 0.856, 0.8374], ["O", 0.7126, 0.1667, 0.1748], ["Ti", 0.1019, 0.6417, 0.901], ["Ti", 0.8118, 0.5925, 0.9625], ["Ti", 0.0482, 0.2501, 0.7762], ["Ti", 0.1163, 0.4284, 0.5513], ["O", 0.1875, 0.897, 0.6053], ["O", 0.4335, 0.2389, 0.6699], ["O", 0.0239, 0.2713, 0.9157], ["O", 0.756, 0.1103, 0.6222], ["Ti", 0.3369, 0.5866, 0.6075], ["Ti", 0.8819, 0.0388, 0.6662], ["O", 0.0946, 0.775, 0.9777], ["O", 0.413, 0.3504, 0.8517], ["O", 0.8096, 0.3065, 0.9927], ["O", 0.8571, 0.9032, 0.9282], ["O", 0.702, 0.9078, 0.2307], ["Al", 0.9553, 0.831, 0.0144], ["O", 0.4674, 0.5878, 0.174], ["O", 0.882, 0.7708, 0.2703], ["O", 0.0172, 0.9068, 0.1182], ["O", 0.4573, 0.6246, 0.9236], ["Ti", 0.7219, 0.791, 0.3341], ["Ti", 0.0762, 0.9416, 0.5056], ["O", 0.355, 0.96, 0.8031], ["O", 0.399, 0.4212, 0.0324], ["O", 0.1659, 0.3312, 0.4169], ["O", 0.5804, 0.8272, 0.417], ["O", 0.2907, 0.6909, 0.0825], ["O", 0.8057, 0.8024, 0.4619], ["O", 0.1023, 0.3233, 0.1238], ["Ti", 0.6306, 0.5862, 0.1719], ["O", 0.3286, 0.2105, 0.0613], ["O", 0.7534, 0.4167, 0.4099], ["O", 0.0027, 0.8056, 0.5636], ["O", 0.9678, 0.5544, 0.9015], ["O", 0.8985, 0.6915, 0.0617], ["O", 0.1118, 0.885, 0.367], ["Ti", 0.3333, 0.3629, 0.4067], ["Ti", 0.1841, 0.7885, 0.1213], ["O", 0.5788, 0.4517, 0.6076], ["O", 0.5701, 0.024, 0.0405], ["Ti", 0.3714, 0.5008, 0.8958], ["O", 0.0705, 0.4332, 0.7134], ["O", 0.6835, 0.6476, 0.2967], ["O", 0.1611, 0.0722, 0.4468], ["O", 0.9722, 0.0518, 0.5463], ["Al", 0.6793, 0.1309, 0.4989], ["Ti", 0.4909, 0.9759, 0.9235], ["O", 0.4271, 0.8548, 0.9972], ["Al", 0.4545, 0.1575, 0.5478], ["O", 0.294, 0.7287, 0.6752], ["O", 0.9187, 0.5259, 0.2567], ["O", 0.8538, 0.3212, 0.2056], ["O", 0.2498, 0.9008, 0.1966], ["O", 0.3718, 0.2232, 0.4422], ["O", 0.5095, 0.0361, 0.2721], ["O", 0.9606, 0.1176, 0.7627], ["O", 0.0896, 0.7071, 0.2111], ["O", 0.7355, 0.5115, 0.0685], ["Ti", 0.9312, 0.4955, 0.7526], ["Ti", 0.8254, 0.7504, 0.6014], ["Ti", 0.1332, 0.7341, 0.6352], ["Ti", 0.2412, 0.9866, 0.3188], ["O", 0.4366, 0.1327, 0.8877], ["O", 0.7533, 0.1309, 0.3796], ["Al", 0.5011, 0.9588, 0.3987], ["Ti", 0.9648, 0.2736, 0.0682], ["O", 0.9262, 0.0131, 0.3079], ["Al", 0.5497, 0.7535, 0.5473], ["O", 0.2011, 0.1865, 0.7806], ["Ti", 0.2409, 0.2577, 0.1655], ["O", 0.2206, 0.5457, 0.8967], ["O", 0.0736, 0.7073, 0.7697], ["O", 0.6103, 0.7099, 0.0812], ["Al", 0.4407, 0.4397, 0.1695], ["Ti", 0.3398, 0.1269, 0.7619], ["O", 0.1603, 0.5996, 0.5726], ["Ti", 0.5012, 0.3697, 0.7187], ["O", 0.9455, 0.1412, 0.1294], ["O", 0.8803, 0.338, 0.7449], ["O", 0.6781, 0.7172, 0.6192], ["O", 0.4036, 0.5151, 0.7314], ["O", 0.2226, 0.1312, 0.2521], ["O", 0.4782, 0.4345, 0.3955], ["O", 0.354, 0.0595, 0.6202], ["Ti", 0.6079, 0.4041, 0.4737], ["O", 0.3536, 0.9378, 0.4091], ["O", 0.9922, 0.4547, 0.4682], ["O", 0.2912, 0.4437, 0.5365], ["Ti", 0.4493, 0.7057, 0.0446], ["Ti", 0.8934, 0.407, 0.3493], ["Al", 0.9474, 0.6584, 0.2016], ["O", 0.5918, 0.4103, 0.1923], ["O", 0.6283, 0.3088, 0.7897], ["O", 0.8897, 0.6057, 0.6545], ["Ti", 0.693, 0.3189, 0.1102], ["O", 0.075, 0.2675, 0.5976], ["O", 0.5815, 0.2776, 0.0223], ["O", 0.829, 0.8805, 0.7013], ["O", 0.5512, 0.049, 0.4995], ["Ti", 0.0811, 0.2061, 0.4636]]}, "run_times": ["r²SCAN and HSE06 on the channel's crystal in our DFT code (8 atoms): 9 s on 16 vCPUs (AMD EPYC).", "melt and quench of the insulator on the channel with PET-MAD, 10 runs (237 atoms): 844 to 1,895 s each on 16 vCPUs (AMD EPYC, Intel Xeon).", "r²SCAN relaxation of the stack in our DFT code, 10 runs (237 atoms): 111 to 315 s each on 16 vCPUs (AMD EPYC, Intel Xeon).", "melt, quench and vibrations of the glass with PET-MAD, on its energy's gradient, 6 runs (116 atoms): 3,878 to 4,154 s each on 4 vCPUs (AMD EPYC).", "r²SCAN relaxation of the glass in our DFT code, 6 runs (116 atoms): 166 to 371 s each on 16 vCPUs (AMD EPYC).", "levels of the glass in our DFT code, once with HSE06 and twice with dielectric-dependent PBE0, 6 runs (116 atoms): 384 to 989 s each on 16 vCPUs (AMD EPYC, Intel Xeon)."]}